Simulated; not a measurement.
{"formula": "RbGaSn2F8", "space_group": "P-1", "property": "band gap", "method": {"name": "HSE06, without phonons or spin–orbit coupling, but for the values that name the coupling", "program": "dft"}, "notes": ["HSE06's band edges were sought on its k-mesh, at points where the ground state's bands lie at or near their edges, and where its own levels pointed to a narrower gap. So a place that symmetry doesn't fix is usually taken from those bands, and is only rough.", "The change that spin–orbit coupling makes to the gap is from HSE06 made self-consistent with it.", "Coordinates of k are in the reciprocal axes of the conventional cell."], "caution": "The crystal's structure or ground state is in some doubt; see the notes after the results.", "structure": {"cell": {"a": 4.906, "b": 6.407, "c": 6.647, "alpha": 107.01, "beta": 102.89, "gamma": 97.21}, "sites": [["Rb", "1a", 0, 0, 0], ["Ga", "1f", 0.5, 0, 0.5], ["Sn", "2i", 0.7429, 0.5549, 0.2586], ["F", "2i", 0.3859, 0.2441, 0.4272], ["F", "2i", 0.1223, 0.8373, 0.3652], ["F", "2i", 0.412, 0.1336, 0.7686], ["F", "2i", 0.2773, 0.4429, 0.0721]], "relaxed_in": "r²SCAN+rVV10", "starting_structure": "a calculated one from the Alexandria database"}, "values": {"band_gap_eV": 4.39, "gap_type": "indirect", "valence_top_at": "near k = (0.12, 0.18, −0.1)", "conduction_bottom_at": "zone-boundary point k = (0, 0.5, 0)", "least_direct_gap_eV": 4.45, "least_direct_gap_at": "zone-boundary point k = (0, 0.5, 0)", "band_gap_with_spin_orbit_eV": 4.38, "least_direct_gap_with_spin_orbit_eV": 4.44}, "ground_state": {"method": "r²SCAN+rVV10", "program": "dft", "energy_above_hull_meV_per_atom": 19, "band_gap_eV": 3.64, "band_gap_with_spin_orbit_eV": 3.62, "magnetic_order": "none"}, "notes_on_the_results": {"notes": ["The remaining notes are on the crystal's structure and ground state.", "The crystal's strongest bonds, judged by their lengths, formed layers before its relaxation, and now form a three-dimensional network."], "on_the_method": {"known_error": "In our tests on ten ionic halides to which it gave 4 to 6 eV, HSE06 was 1.1 to 2.6 eV narrower than the measured band gap."}}, "run_times": {"this_property": ["HSE06 single point with band energies, 2 runs (12 atoms, 36 k-points): 16 s (bands at 2 k-points) and 26 s (bands at 4 k-points) on 16 vCPUs (Intel Xeon).", "HSE06+SOC single point with band energies (12 atoms, 36 k-points, bands at 2 k-points): 2.4 min on 16 vCPUs (Intel Xeon).", "Together these used 49 vCPU-minutes."]}}